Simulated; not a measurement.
{"property": "how strain changes a hop's barrier", "host": "zinc-blende GaAs", "formula": "GaAs", "defect": "an interstitial N", "symbol": "N_i", "method": "Plane-wave PAW DFT, in a supercell of 256 sites with one k-point away from Γ, Gaussian smearing of 0.01 eV and no symmetry, at 0 K and without vibrations, dispersion or spin–orbit coupling. The starts are the lowest form and the highest saddle of the lowest path for long-range travel that a search with elastic bands had found in r²SCAN, without strain and with an older build. r²SCAN relaxed the atoms to 0.005 eV/Å without strain, and to 0.01 at each strain of the series. The saddle, to twice those forces, came from a minimum-mode search that tested its curvature and order once but not its ends, and was mostly followed by relaxations across that mode and our own Newton steps along it. HSE06 and PBEsol each moved the atoms again, without strain. Each method has its own lattice and elastic constants, and its cutoff's middle is 570 eV in r²SCAN, 510 eV in HSE06 and 510 eV in PBEsol. Each relaxed cell was searched for lower electronic states, with an open shell's net spin held. A strained one starts from the unstrained structure and magnetic order, so another form may come lower under strain. Dipoles come from the stress less the perfect supercell's, averaged over the defect's own symmetry.", "known_error": "This kind missed its check against measurements. The main methods missed five measured migration volumes, all small, by 93% of their mean size on average. Only one was in a host with a gap, germanium, where r²SCAN has the right sign but over twice the size. No saddle's anisotropy was checked. A migration volume can depend on the supercell's size, mostly in oxides and Ge. In r²SCAN a larger supercell changed 13 of 77 migration volumes by over 10% and 0.5 Å³, with a median of 19% among those. Ten of them were among the 32 in oxides, and two among the five in Ge.", "definitions": "Strain and stress are positive in tension. The conventional cell's a lies along x and its b in the plane of x and y, and tensors are listed as xx, yy, zz, yz, xz and xy. The elastic dipole is minus the formation energy's slope in the strain, with the atoms' chemical potentials fixed. The relaxation volume is that energy's slope in the pressure, where 1 Å³ is 6.24 meV/GPa. It's the crystal's change of volume at a fixed number of sites. An atom's listed neighbours are only its nearest, and may leave out bonds that are over about a tenth longer. The barrier is the saddle's energy over the lowest form's, which needn't lie beside it, and leaves out the defect's formation. The migration dipole is the saddle's less the mean over the lowest form's orientations, and a positive migration volume means that pressure raises the barrier. Under biaxial strain the crystal is a film on the named plane with a free face, and under uniaxial stress a bar along the named direction with free sides, both by linear elasticity. Slopes are for the printed orientation under each equivalent plane or direction. The series takes at each sign the one that lowers the energy most, as if the defect could turn, and does so for the form and the saddle separately, so it gives the easiest copy of this hop, which needn't be enough for long-range travel. The barrier's slopes hold only while a strain splits the lowest form's orientations by less than kT.", "notes": ["This charge needn't be the stable one at a given Fermi level."], "host_crystal": {"space_group": "F-43m", "a_b_c_Å": {"r²SCAN": [5.668, 5.668, 5.668], "HSE06": [5.683, 5.683, 5.683], "PBEsol": [5.659, 5.659, 5.659]}, "volume_per_atom_Å3": {"r²SCAN": 22.76, "HSE06": 22.95, "PBEsol": 22.65}, "bulk_modulus_GPa": {"r²SCAN": 72, "HSE06": 72, "PBEsol": 69}, "elastic_constants_in_r²SCAN_GPa": {"C11": 117, "C12": 50, "C44": 60}, "band_gap_eV": {"r²SCAN": 0.96, "HSE06": 1.29, "PBEsol": 0.43}, "gap_under_pressure_meV_per_GPa": {"r²SCAN": 110.7, "HSE06": 118.0, "PBEsol": 106.9}}, "lowest_form": {"charge": 0, "net_spin_μB": 1, "structure_in_r²SCAN": {"point_group_within_0.04_Å": "mm2", "in_words": "One N lies between the sites, with 1 As at 1.79 Å and 2 Ga at 1.90 Å. One As has 1 N at 1.79 Å and 2 Ga at 2.40 Å, and lies 0.72 Å from a site of As, which in the perfect crystal has 4 neighbours at a mean 2.45 Å. The host's other largest moves are Ga by 0.34 Å, Ga by 0.34 Å, Ga by 0.32 Å and Ga by 0.32 Å. The largest moments, in μB, are 0.56 on As.", "nearest_atoms_Å": ["As 0.90 0.00 0.00", "N -0.90 0.00 0.00", "Ga -1.51 1.27 -1.27", "Ga -1.51 -1.27 1.27", "Ga 1.84 -1.56 -1.56", "Ga 1.84 1.56 1.56"]}, "Bader_charges_and_volumes_in_r²SCAN": "N -1.53 e and 16.2 Å³; As +0.17 e and 24.2 Å³; the perfect host's As -0.77 e and 28.9 Å³; the perfect host's Ga +0.77 e and 16.7 Å³", "elastic_dipole_eV": {"r²SCAN": [11.8, 1.8, 1.8, 4.8, 0.0, 0.0], "HSE06": [11.7, 1.6, 1.6, 4.9, 0.0, 0.0], "PBEsol": [10.7, 1.6, 1.6, 4.5, 0.1, -0.1]}, "relaxation_volume_Å3": {"r²SCAN": 11.3, "HSE06": 11.0, "PBEsol": 10.7}}, "saddle": {"charge": 0, "net_spin_μB": 1, "structure_in_r²SCAN": {"point_group_within_0.04_Å": "m", "in_words": "One N lies between the sites, with 1 Ga at 1.84 Å and 2 As at 2.00 Å. The host's other largest moves are Ga by 0.59 Å and As by 0.32 Å. The largest moments, in μB, are 0.18 on As, 0.18 on As and 0.16 on N.", "nearest_atoms_Å": ["N 0.00 0.00 0.00", "Ga 0.23 -0.23 1.81", "As -1.06 -1.65 -0.39", "As 1.65 1.06 -0.39", "As -1.25 1.25 2.91"]}, "Bader_charges_and_volumes_in_r²SCAN": "N -1.29 e and 15.2 Å³", "elastic_dipole_eV": {"r²SCAN": [3.5, 3.5, 10.4, 0.7, -0.7, -0.6], "HSE06": [3.4, 3.4, 10.8, 0.5, -0.5, -0.9], "PBEsol": [3.6, 3.6, 10.9, 0.4, -0.4, -0.7]}, "relaxation_volume_Å3": {"r²SCAN": 12.9, "HSE06": 13.1, "PBEsol": 14.0}}, "hop": {"largest_moves_between_its_ends": "N by (1.8, 1.8, 0.0) Å", "barrier_eV": {"r²SCAN": 1.2, "HSE06": 1.26, "PBEsol": 0.92}, "migration_dipole_eV": {"r²SCAN": [-1.6, -1.6, 5.3, 0.7, -0.7, -0.6], "HSE06": [-1.6, -1.6, 5.9, 0.5, -0.5, -0.9], "PBEsol": [-1.0, -1.0, 6.3, 0.4, -0.4, -0.7]}, "migration_volume_Å3": {"r²SCAN": 1.5, "HSE06": 2.1, "PBEsol": 3.3}, "slopes_of_the_barrier": {"meV_per_%_of_biaxial_strain": {"(0 0 1)": {"r²SCAN": 77, "HSE06": 81, "PBEsol": 76}, "(0 1 0), (1 0 0)": {"r²SCAN": -50, "HSE06": -57, "PBEsol": -62}}, "meV_per_%_of_strain_under_uniaxial_stress": {"[1 1 0]": {"r²SCAN": 43, "HSE06": 48, "PBEsol": 44}, "[1 -1 0]": {"r²SCAN": 32, "HSE06": 31, "PBEsol": 30}, "[1 0 -1], [0 1 1]": {"r²SCAN": -32, "HSE06": -33, "PBEsol": -34}, "[0 1 -1], [1 0 1]": {"r²SCAN": -18, "HSE06": -23, "PBEsol": -27}}}, "classical_rates_with_an_assumed_prefactor_of_1e13_per_s": {"at_400_°C": {"log10_of_hops_per_s": {"r²SCAN": 4.0, "HSE06": 3.6, "PBEsol": 6.1}, "factor_at_1_GPa_of_pressure": {"r²SCAN": 0.85, "HSE06": 0.8, "PBEsol": 0.7}, "range_of_the_methods_in_decades": 2.5}}}, "agreement_of_the_methods": "Each of the defect's volumes and slopes has 3 methods. Of the 9 that aren't close to zero, they agree on every sign, and their range is a median 8% of the largest size.", "series_in_r²SCAN": {"hydrostatic_pressure": {"volume_change_%": [-1.5, 0.0, 1.5], "pressure_GPa": [1.13, 0.0, -1.05], "lowest_form": {"change_in_formation_energy_meV": [78, 0, -76], "mean_distance_from_N_to_its_1_nearest_As_Å": [1.787, 1.789, 1.792]}, "saddle": {"change_in_formation_energy_meV": [88, 0, -87], "mean_distance_from_N_to_its_1_nearest_Ga_Å": [1.836, 1.837, 1.838]}, "barrier_eV": [1.212, 1.203, 1.191]}, "biaxial_strain_on_(0 0 1)_unless_another_is_named": {"strain_%": [-2.0, -1.0, 0.0, 1.0, 2.0], "stress_GPa": [-2.68, -1.29, 0.0, 1.2, 2.31], "volume_change_per_unit_strain": 1.15, "lowest_form": {"plane": ["(1 0 0)", "(1 0 0)", null, "(0 0 1)", "(0 0 1)"], "change_in_formation_energy_meV": [-146, -69, 0, -123, -250], "mean_distance_from_N_to_its_1_nearest_As_Å": [1.784, 1.787, 1.789, 1.791, 1.792]}, "saddle": {"plane": ["(0 0 1)", "(0 0 1)", null, "(0 1 0)", "(0 1 0)"], "change_in_formation_energy_meV": [-46, -20, 0, -113, -235], "mean_distance_from_N_to_its_1_nearest_Ga_Å": [1.836, 1.837, 1.837, 1.839, 1.839]}, "barrier_eV": [1.304, 1.251, 1.203, 1.213, 1.219]}, "uniaxial_stress_along_[1 1 0]_unless_another_is_named": {"strain_%": [-1.0, 0.0, 1.0], "stress_GPa": [-1.26, 0.0, 1.19], "volume_change_per_unit_strain": 0.56, "lowest_form": {"direction": ["[0 1 -1]", null, "[1 1 0]"], "change_in_formation_energy_meV": [-83, 0, -61], "mean_distance_from_N_to_its_1_nearest_As_Å": [1.788, 1.789, 1.79]}, "saddle": {"direction": ["[1 1 0]", null, "[1 0 -1]"], "change_in_formation_energy_meV": [-16, 0, -63], "mean_distance_from_N_to_its_1_nearest_Ga_Å": [1.837, 1.837, 1.839]}, "barrier_eV": [1.269, 1.203, 1.201]}}, "run_times": ["r²SCAN relaxation and search for lower states of the perfect supercell, in the DFT code (256 atoms): 332 s on 32 vCPUs (AMD EPYC).", "r²SCAN relaxation and search for lower states, in the DFT code (257 atoms): 1,496 s on 32 vCPUs (AMD EPYC).", "r²SCAN relaxations and searches for lower states under strain of the perfect supercell, in the DFT code, 7 runs (256 atoms): 586 to 1,275 s each on 32 vCPUs (AMD EPYC).", "r²SCAN relaxations and searches for lower states under strain, in the DFT code (257 atoms): 7,568 s on 32 vCPUs (AMD EPYC).", "r²SCAN saddle search and search for lower states, in the DFT code (257 atoms): 7,369 s on 32 vCPUs (AMD EPYC).", "r²SCAN saddle searches and searches for lower states under strain, in the DFT code (257 atoms): 7,638 s on 32 vCPUs (AMD EPYC).", "HSE06 relaxation and search for lower states of the perfect supercell, in the DFT code (256 atoms): 126 s on one H200.", "HSE06 relaxation and search for lower states, in the DFT code (257 atoms): 146 s on one H200.", "HSE06 saddle search and search for lower states, in the DFT code (257 atoms): 184 s on one H200.", "PBEsol relaxation and search for lower states of the perfect supercell, in the DFT code (256 atoms): 241 s on 32 vCPUs (AMD EPYC).", "PBEsol relaxation and search for lower states, in the DFT code (257 atoms): 824 s on 32 vCPUs (AMD EPYC).", "PBEsol saddle search and search for lower states, in the DFT code (257 atoms): 1,105 s on 32 vCPUs (AMD EPYC)."]}